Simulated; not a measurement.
{"formula": "Ba3GaSb3", "space_group": "Pnma", "property": "relaxed structure and formation energy", "method": {"name": "r²SCAN+rVV10", "program": "dft"}, "notes": ["The values with spin–orbit coupling rest on a further run, with no atom moved. All the others leave it out.", "The hull is built from a list of measured and predicted phases of these elements, in the same method. Most of those were relaxed by a learned potential and then loosely by DFT, which in a few left the potential's cell as it was.", "A label such as Ba1 counts that element's sites, in the structure's order.", "A crystal with this formula and space group has been made, but this one began from another, predicted structure, and needn't have the same arrangement of atoms.", "The formation energy is relative to bcc Ba, α-Ga and rhombohedral Sb.", "Its band edges weren't searched for again with spin–orbit coupling, so its gap with that may be too wide. Its two gaps alone don't show whether spin–orbit coupling has inverted the bands."], "caution": "Some of these results are doubtful; see the notes after them.", "values": {"formation_energy_eV_per_atom": -1.069, "energy_above_hull_meV_per_atom": 54, "cohesive_energy_eV_per_atom": 3.65, "band_gap_eV": 0.07, "gap_is_direct": true, "least_direct_gap_eV": 0.07, "density_g_per_cm3": 5.35, "volume_Å3_per_atom": 37.59, "magnetic_order": "none", "formation_energy_with_spin_orbit_eV_per_atom": -1.072, "band_gap_with_spin_orbit_eV": 0.14, "least_direct_gap_with_spin_orbit_eV": 0.14, "dimensions_of_bonding": 3, "is_polar": false, "nearest_neighbours_Å": {"Ga–Sb": 2.74, "Ba–Sb": 3.37}, "neighbours": {"Ba1": "6 Sb at 3.44 to 3.64 Å and 1 Ba at 3.92 Å", "Ba2": "5 Sb (2 at 3.37, 2 at 3.50 and 1 at 3.62 Å), 2 Ga at 3.49 Å and 5 Ba (1 at 3.92 and 4 at 4.42 to 4.66 Å) [1 more Sb at 4.07 Å]", "Ba3": "6 Sb (5 at 3.45 to 3.63 and 1 at 4.07 Å), 3 Ga (1 at 4.13 and 2 at 4.22 Å) and 6 Ba at 4.42 to 4.66 Å", "Ga": "4 Sb (1 at 2.74, 1 at 2.75 and 2 at 2.89 Å) and 7 Ba (2 at 3.49 and 5 at 4.13 to 4.25 Å)", "Sb1": "2 Ga at 2.89 Å (115° apart) and 5 Ba at 3.52 to 3.63 Å [1 more Ba at 4.07 Å]", "Sb2": "1 Ga at 2.75 Å and 6 Ba (5 at 3.37 to 3.46 and 1 at 4.07 Å)", "Sb3": "1 Ga at 2.74 Å and 6 Ba (2 at 3.45, 2 at 3.50 and 2 at 3.64 Å)"}, "lowest_mixture_of_other_formulas": [{"formula": "Ba7Ga4Sb9", "space_group": "Pmmn", "share_of_atoms": 0.544, "formation_energy_eV_per_atom": -0.967, "structure_is_from": "the Materials Project"}, {"formula": "Ba5Sb4", "space_group": "Cmce", "share_of_atoms": 0.413, "formation_energy_eV_per_atom": -1.316, "structure_is_from": "the Materials Project"}, {"formula": "BaGa4", "space_group": "I4/mmm", "share_of_atoms": 0.043, "formation_energy_eV_per_atom": -0.527, "structure_is_from": "the Materials Project"}], "energy_above_that_mixture_meV_per_atom": 23}, "measured": ["Measured on Ba3GaSb3 (orthorhombic, Pnma): density 5.28 g/cm³ (calculated from X-ray cell)."], "structure": {"cell": {"a": 14.234, "b": 4.867, "c": 15.192}, "sites": [["Ba", "4c", 0.0731, 0.25, 0.1083], ["Ba", "4c", 0.2762, 0.25, 0.2828], ["Ba", "4c", 0.3635, 0.25, -0.0128], ["Ga", "4c", 0.0686, 0.25, 0.7048], ["Sb", "4c", 0.0295, 0.25, 0.341], ["Sb", "4c", 0.0998, 0.25, 0.8832], ["Sb", "4c", 0.2371, 0.25, 0.6173]], "relaxed_in": "r²SCAN+rVV10", "before_relaxation": {"source": "a guess, made by putting other elements into a known structure and scaling its cell", "space_group": "Pnma", "cell": {"a": 14.549, "b": 4.837, "c": 15.19}, "sites": [["Ba", "4c", 0.0789, 0.25, 0.1079], ["Ba", "4c", 0.2768, 0.25, 0.2982], ["Ba", "4c", 0.3629, 0.25, 0.0004], ["Ga", "4c", 0.0553, 0.25, 0.7033], ["Sb", "4c", 0.0416, 0.25, 0.35], ["Sb", "4c", 0.0896, 0.25, 0.8849], ["Sb", "4c", 0.2345, 0.25, 0.6277]]}}, "notes_on_the_results": {"notes": ["DFT reaches this structure both by itself and after a learned potential has taken the relaxation's first steps. No distortion of lower symmetry was looked for, except any that an order of spins or orbitals brings, so the crystal may be unstable against one.", "With a gap as narrow as this crystal's, r²SCAN+rVV10 can put the wrong valley lowest, as it does in Ge.", "The crystal lies 54 meV per atom above another structure of this formula, one from the Materials Project in space group Pnma too but with its atoms arranged differently. That structure has a formation energy of −1.123 eV per atom and 38.2 Å³ per atom, and is listed with 56 atoms in its primitive cell. On its own mesh of k-points, that structure's gap is 0.6 eV in r²SCAN+rVV10 (a full calculation, which looks between those k-points, may find it up to 1 eV narrower, or closed).", "No moments survive from a start with parallel spins.", "The band gap is direct, at Γ.", "In r²SCAN+rVV10, a gap as narrow as this crystal's is often half the real one, or less."], "on_the_method": {"known_error": "On compounds with a large volume per atom in our tests, it missed measured formation enthalpies by 0.06 eV per atom and volumes by 1.7% on average. Its competing phases and elements may have used any of our builds. Put on one zero, their energies agreed within 0.13 meV per atom in nine of ten, but about one magnetic run in fifty ended in another state."}}, "run_times": {"relaxation_and_ground_state": ["The learned potential PET-MAD, first guess at the structure, which DFT may not use (28 atoms): 14 s on 4 vCPUs (Intel Xeon).", "r²SCAN+rVV10 single point, 5 runs (28 atoms): from 9 s (32 k-points) to 21 s (12 k-points, spin-polarised) on 16 vCPUs, summing to 69 s.", "r²SCAN+rVV10 relaxation, 4 runs (28 atoms): from 13 s (20 k-points, 2 steps) to 78 s (40 k-points, 6 steps) on 16 vCPUs, summing to 2.0 min.", "r²SCAN+rVV10 single point with band energies, 3 runs (28 atoms, 60 k-points): from 11 s (bands at 4 k-points) to 1.9 min (bands at 65 k-points) on 16 vCPUs, summing to 2.8 min.", "r²SCAN+rVV10+SOC single point with band energies, 2 runs (28 atoms, 32 k-points, bands at 11 k-points): 44 to 70 s each on 16 vCPUs.", "Together these used 2.1 vCPU-hours."]}}